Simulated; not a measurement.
{"step": "AlBrI2* → AlBrI* + I*", "face": "γ-TiAl(110)", "about": "Part of a network of reactions for the thermal atomic layer deposition of TiAl on itself. The slab was cut from the crystal at rev-vdW-DF2's lattice (a = 2.808, c = 4.064 Å), and is 8.4 Å thick, with its lowest 57% of atoms held and Al outermost. Its indices are those of the usual four-atom cell, whose a is √2 times that one. In rev-vdW-DF2 it had the lowest surface energy, by only 1 to 3%, of 8 endings of 5 low-index faces that aren't polar, each in its smallest cell, at chemical potentials midway between those of the film's equilibria with its two neighbouring solids. In rev-vdW-DF2's tests of this slab with Cl, CO and an adatom, a finer k-mesh than the energies' moved an energy of adsorption by up to 0.02 eV (1.3%), a wider cell (where the site was the same) by 0.02 eV (1.4%), and more held layers by 0.09 eV (6.0%), where the percentages are of those energies' mean size. The film is taken to be this form of the crystal, though it may grow in another, or be amorphous. The clean slab has no moment in rev-vdW-DF2, but r²SCAN+rVV10 has a magnetic state that is 5 meV an atom lower, which isn't used.", "method": "Plane-wave PAW DFT in our DFT code. rev-vdW-DF2 made the structures and vibrations, from starts that learned potentials proposed, and r²SCAN+rVV10, optB88-vdW and RPBE are single points on those structures. optB88-vdW is close kin to rev-vdW-DF2, so their agreement shows little, and RPBE has no dispersion, so it binds large fragments too weakly. A star marks what is adsorbed. Each fragment is alone in its cell on a clean face, where a film that grows is crowded and rough. Energies are electronic, with no zero-point energy unless they say so. The slab is Al48Ti36, with its lowest 48 atoms held, in a cell of 1.37 nm² by 25 Å, with a dipole correction. Its k-mesh is 2×2 shifted for structures and 3×3 for energies, which are extrapolated from a Gaussian smearing of 0.2 eV. Each energy had a search for lower electronic states. rev-vdW-DF2's also tested for a magnet, and the other methods have spin only where it found one. Wavenumbers are with the slab held still, so by the reduced mass the stretch of a bond to one of its atoms is too low, by up to about half where that atom is much the lighter. Reactants and products are each at their lowest found, and apart, from runs that aren't among those timed here. Free molecules and solids were relaxed in rev-vdW-DF2 too, in cells and meshes of their own, and each method has one cutoff for them and the slab. Atoms count as bonded within 1.22 times the sum of their covalent radii plus 0.1 Å, and hollows of different stacking aren't told apart.", "search": "The learned potential PET-MAD began 18 scans and 40 guesses with the bonds half made, and refined the lowest, which it also tried at 24 other places. Another learned potential climbed from 32 copies of the lowest tops. DFT tried 2 of the lowest paths, and a lower one may exist. Moves between sites and conformers are taken to be faster than the step. One calculator jumped between all these structures, which is the likely cause of any warning on its trajectory's energy.", "known_errors": ["Against 15 barriers of small molecules on Ru, Rh, Ir and NiAl, derived from measurements (three are those of functionals that match molecular beams, one of them RPBE), the mean absolute error was 0.41 eV (46% of the mean size) in rev-vdW-DF2, 0.50 (55%) in r²SCAN+rVV10, 0.35 (39%) in optB88-vdW and 0.16 (18%) in RPBE. On average rev-vdW-DF2 put the 7 from the gas 0.56 eV (77%) too low, the 5 splittings on the surface 0.29 eV (31%) too low and the 3 recombinations 0.28 eV (22%) too high. In rev-vdW-DF2, 29 differences between them of over 0.2 eV (0.87 on average) were 58% off, and 86% had the right sign. So rev-vdW-DF2 missed our pass mark (0.2 eV and 25%, with differences under 50% off and 85% right in sign). RPBE met it. Trends between faces are barely tested. No measured case had a halogen, a precursor or a large ligand, or was on Mo or a silicide.", "In all 26 whole reactions that were checked against tabulated enthalpies (of metal halides, carbonyls and RuO₄), all four methods put the way from the gaseous precursor to the film too far uphill, by a mean 1.6 to 1.9 eV a molecule (47% to 57% of the mean size). Their spread doesn't show this error, and how it's shared among the steps is unknown.", "A random 162 steps were searched again on PET-MAD alone, about three times as hard and from another seed. In rev-vdW-DF2 its top was over 0.1 eV lower (about 14% of a typical barrier) in 24, and that much higher in 11. Only 10 of the lower ones were converged saddles that lead to the products, and those were at most 0.5 eV lower.", "As a test of the program alone, VASP made r²SCAN+rVV10 single points on the same structures for 1099 steps of smaller fragments without spin. Its barriers differed from our DFT code's by a mean 0.004 eV (0.6% of their mean size), and by at most 0.03."], "outcome": "The top is a saddle that was converged on DFT's forces, with a negative curvature along its mode. DFT relaxations from its two sides gave the structures before and after it. Those could stop at 0.05 eV/Å, so either may be a shelf and no true minimum. The saddle's mode hardly changes the reacting Al–I distance, so it's mainly another motion, such as a turn, a slide or an approach to the slab.", "top_above_the_reactants_eV": {"rev-vdW-DF2": 0.02, "r²SCAN+rVV10": 0.04, "optB88-vdW": 0.03, "RPBE": 0.03, "range": "0.02 eV, of values near zero (0.02 eV without RPBE)"}, "top_above_the_free_molecule_eV": {"rev-vdW-DF2": -2.23, "r²SCAN+rVV10": -2.33, "optB88-vdW": -2.2, "RPBE": -1.28, "range": "1.05 eV, 52% of their mean size (0.13 eV without RPBE)", "signs": "agree"}, "reaction_energy_eV": {"rev-vdW-DF2": -0.03, "r²SCAN+rVV10": -0.03, "optB88-vdW": -0.04, "RPBE": -0.11, "range": "0.08 eV, of values near zero (0.01 eV without RPBE)", "signs": "too near zero to tell"}, "rates": {"about": "By transition-state theory, at kT/h over the highest in free energy of the top and the two sides, with no tunnelling, diffusion or count of equivalent paths. Where two fragments meet, a constant is per site, and is to be multiplied by both coverages. The adsorbate's atoms vibrate harmonically on a rigid slab, with imaginary modes and those under 50 cm⁻¹ raised to that, which understates the entropy of what is loosely bound.", "°C": [200, 300, 400], "forward": {"rev-vdW-DF2_zero_point_change_to_the_top_eV": 0.0, "rev-vdW-DF2_prefactor_over_the_top_at_300_°C_per_s": "1.6e+12", "log10_rate_constant_per_s": {"rev-vdW-DF2": [12.0, 12.0, 12.0], "r²SCAN+rVV10": [11.8, 11.9, 12.0], "optB88-vdW": [11.9, 12.0, 12.0], "RPBE": [11.9, 12.0, 12.0], "range": [0.2, 0.1, 0.0], "range_without_RPBE": [0.2, 0.1, 0.0]}}, "backward": {"rev-vdW-DF2_zero_point_change_to_the_top_eV": 0.0, "rev-vdW-DF2_prefactor_over_the_top_at_300_°C_per_s": "9.8e+11", "log10_rate_constant_per_s": {"rev-vdW-DF2": [11.4, 11.5, 11.6], "r²SCAN+rVV10": [11.4, 11.5, 11.6], "optB88-vdW": [11.3, 11.4, 11.5], "RPBE": [10.5, 10.8, 11.0], "range": [0.9, 0.7, 0.6], "range_without_RPBE": [0.1, 0.1, 0.1]}}, "from_the_gas": {"about": "Of an ideal gas that is trapped at every collision, and then either leaves or takes this step, on 15 sites a nm².", "collisions_per_site_and_s_at_10_Pa": [4300.0, 3900.0, 3600.0], "log10_chance_per_collision": {"rev-vdW-DF2": [0.0, 0.0, 0.0], "r²SCAN+rVV10": [0.0, 0.0, 0.0], "optB88-vdW": [0.0, 0.0, 0.0], "RPBE": [0.0, 0.0, 0.0], "range": [0.0, 0.0, 0.0], "range_without_RPBE": [0.0, 0.0, 0.0]}}}, "in_rev-vdW-DF2": {"apart": {"AlBrI2*": "Al to 4 Al and 1 Ti; Br to 1 Al; I to 1 Al (×2)", "AlBrI*": "Al to 4 Al and 1 Ti; Br to 1 Al; I to 1 Al", "I*": "I to 2 Al"}, "along_the_path": {"before": {"eV_against_the_top_on_the_structures_mesh": -0.02, "parting_Al1–I4_Å": 2.75, "bonded": "Al to 4 Al and 1 Ti; Br to 1 Al; I to 1 Al (×2)"}, "top": {"eV_against_the_top_on_the_structures_mesh": 0.0, "parting_Al1–I4_Å": 2.83, "bonded": "Al to 4 Al and 1 Ti; Br to 1 Al; I to 1 Al (×2)"}, "after": {"eV_against_the_top_on_the_structures_mesh": -0.11, "parting_Al1–I4_Å": 3.78, "bonded": "Al to 4 Al and 1 Ti; Br to 1 Al; I to 1 Al; I to 2 Al"}}, "at_the_top": {"bonds_to_the_slab_Å": {"Al1–Ti(s)": [2.65], "Al1–Al(s)": [2.81, 2.84, 2.93, 2.97], "Br2–Al(s)": [2.6], "I3–Al(s)": [3.19], "I4–Al(s)": [2.82]}, "own_bonds_Å": {"Al1–Br2": 2.52, "Al1–I3": 2.67, "Al1–I4": 2.83}, "bader_charge_e": -1.23, "bader_charges_e": {"Al1": 0.94, "Br2": -0.81, "I3": -0.67, "I4": -0.69}, "work_function_eV": {"clean": 4.29, "with_it": 4.72}, "d_band_centre_of_the_bonded_atoms_when_clean_eV": 1.13, "largest_move_of_a_slab_atom_Å": 0.15, "wavenumbers_cm-1": "6i 25 30 55 62 81 83 98 108 190 260 298", "structure_Å": "Al1 0.00 0.00 1.43; Br2 -1.38 1.73 2.63; I3 2.19 -0.05 2.96; I4 -1.48 -2.00 2.77; Ti(s) 0.08 0.06 -1.22; Al(s) 2.18 1.46 0.03; Al(s) -2.03 1.49 0.12; Al(s) 2.20 -1.34 0.04; Al(s) -2.05 -1.37 0.08"}}, "notes": ["No barrier was sought between the gas and its adsorbed state."], "run_times": ["a search for a fragment's poses with the learned potential PET-MAD (88 atoms): 380 s on 16 vCPUs (AMD EPYC).", "a search for a step's saddles with the learned potential PET-MAD (88 atoms): 541 s on 16 vCPUs (Intel Xeon).", "rev-vdW-DF2 search for a saddle and its ends in our DFT code, with the learned potential PET-MAD choosing the steps (88 atoms): 645 s on 16 vCPUs (AMD EPYC).", "rev-vdW-DF2 relaxation of a slab in our DFT code (84 atoms): 24 s on 16 vCPUs (AMD EPYC).", "rev-vdW-DF2 single point on a slab in our DFT code, with a search for lower electronic states, 3 runs (84 to 88 atoms): 22 to 440 s each on 16 vCPUs (AMD EPYC, Intel Xeon).", "r²SCAN+rVV10 single point on a slab in our DFT code, with a search for lower electronic states, 2 runs (84 to 88 atoms): 85 to 214 s each on 16 vCPUs (AMD EPYC, Intel Xeon).", "optB88-vdW single point on a slab in our DFT code, with a search for lower electronic states, 2 runs (84 to 88 atoms): 33 to 35 s each on 16 vCPUs (AMD EPYC).", "RPBE single point on a slab in our DFT code, with a search for lower electronic states, 2 runs (84 to 88 atoms): 26 to 42 s each on 16 vCPUs (AMD EPYC, Intel Xeon).", "searches for saddles and their ends with a learned potential, and not DFT (88 atoms): 23 s on one shared H100.", "rev-vdW-DF2 force constants of an adsorbate by finite differences in our DFT code (88 atoms): 432 s on 16 vCPUs (Intel Xeon)."]}